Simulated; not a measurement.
{"formula": "Ag6TcCl12", "space_group": "R-3", "property": "magnetic ground state among collinear orders", "method": {"name": "r²SCAN+rVV10", "program": "dft", "known_error": "On oxides and halides that come out as metals without a U in our tests, it told rightly whether a magnet has a net moment or is an antiferromagnet in 25 of 44, and gave moments to 32 of 38 that have no magnetic order. Its competing phases and elements may have used any of our builds. Put on one zero, their energies agreed within 0.13 meV per atom in nine of ten, but about one magnetic run in fifty ended in another state."}, "notes": ["The moments are spins alone, and a site's is that within a sphere whose radius is about 0.4 of its atom's shortest bond. That holds only a third to three quarters of a 4d or 5d ion's spin.", "A label such as Cl1 counts that element's sites, in the structure's order.", "Without a U, r²SCAN+rVV10 can turn an insulating oxide or halide with moments into a metal.", "r²SCAN+rVV10 can give a metal moments that are too large, or that the real one lacks, and can choose the wrong order."], "caution": "Some of these results are doubtful; see the notes after them.", "structure": {"cell": {"a": 11.301, "c": 11.745}, "sites": [["Ag", "18f", 0.0237, 0.2609, 0.6327], ["Tc", "3a", 0, 0, 0], ["Cl", "18f", 0.0112, 0.1993, 0.3808], ["Cl", "18f", 0.023, 0.1798, 0.884]], "relaxed_in": "r²SCAN+rVV10", "starting_structure": "a calculated one from the Alexandria database"}, "values": {"magnetic_order": "antiferromagnetic", "kind_of_order_is_decided_in_this_method": true, "net_moment_μB_per_formula_unit": 0.0, "site_moments_μB": {"Ag": [0.11, -0.11], "Tc": [1.89, -1.89], "Cl1": [0.09, -0.09]}, "list_of_orders": [{"order": "the ground state's order (spins opposed in all of the Tc–Tc pairs at 7.61 Å)", "energy_meV_per_magnetic_atom": -3.6}, {"order": "parallel spins", "energy_meV_per_magnetic_atom": 0}, {"order": "spins opposed in 1/3 of the Tc–Tc pairs at 7.61 Å", "energy_meV_per_magnetic_atom": 22}, {"order": "no moments", "energy_meV_per_magnetic_atom": 846}]}, "ground_state": {"method": "r²SCAN+rVV10", "program": "dft", "energy_above_hull_meV_per_atom": 14}, "notes_on_the_results": {"notes": ["By their coarse meshes of k-points, the list's energies can be several meV off.", "Spins are opposed in all of the Tc–Tc pairs at 7.61 Å and in none at 10.19 Å. The spins form alternating (001) layers, 3.9 Å apart. With its spins parallel, the net moment is 1.26 μB per formula unit, which counts the spin outside the spheres too.", "This is the lowest state found from 19 collinear starts. The list's distances and energies, per Tc, are from rougher runs with fewer k-points, on the structure relaxed from parallel spins. With the two compared states relaxed and with the full k-points, this state lies 4.5 meV per Tc below parallel spins."]}}